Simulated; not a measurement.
{"title": "SiH₂Cl₂(g) → SiHCl₂* + H*, at the two atoms of one dimer (bare Si and bare Si) on Si(001)-2×1, with one As atom in the nearest like top site that isn't bonded to the site", "sort": "dissociative adsorption", "process": "epitaxy on Si from the vapour, or its doping, pretreatment or contamination", "equation": "SiH₂Cl₂(g) → SiHCl₂* + H*", "surface": "Si(001)-2×1, with one As atom in the nearest like top site that isn't bonded to the site: rows of dimers, eight to a cell. It is clean. The site is the two atoms of one dimer (Si and Si), which are bare. In the equation, * marks a group on the surface.", "molecules": ["dichlorosilane"], "series": [{"series": "dissociative adsorption, as a guest atom changes (reaction: SiH₂Cl₂(g) → SiHCl₂* + H*; crystal: Si; face: (001)-2×1; cover of the other sites: none; at the two atoms of one dimer (bare Si and bare Si))", "what_changes": "a guest atom", "here": "with one As atom in the nearest like top site that isn't bonded to the site"}, {"series": "dissociative adsorption, as the reaction changes (crystal: Si; face: (001)-2×1; cover of the other sites: none; a guest atom: with one As atom in the nearest like top site that isn't bonded to the site; at the two atoms of one dimer (bare Si and bare Si))", "what_changes": "the reaction", "here": "SiH₂Cl₂(g) → SiHCl₂* + H*"}], "method": {"slab": "The slab has 7 atomic layers, and was built at the bulk's r²SCAN+rVV10 lattice constants. Its lowest two layers are held, as is the underside's ending of H. The top's reconstruction and cover were chosen, and weren't tested against others. For this record DFT relaxed all but the 64 held atoms of the slab's 144 (Si₁₁₁AsH₃₂), in a periodic cell of 15.37 by 15.37 Å at 90° (2.36 nm²) that is 25 Å high.", "dft": "Plane-wave PAW DFT in our DFT code, with a cutoff of 510 eV (around which the plane waves fade out), the single k-point (0.25, 0.25), Gaussian smearing of 0.02 eV and a dipole correction. Each gas is one molecule in a box, at the same cutoff. Structures were converged on r²SCAN+rVV10's own forces, to 0.03 eV/Å unless a doubt says otherwise, by our optimiser, in which a learned potential only chooses the next point. Each energy is then a single point with a search for lower electronic states, magnetic ones included. The values in HSE06-D3(BJ), rev-vdW-DF2 and RPBE are such single points on r²SCAN+rVV10's structures, and not those methods' own minima or saddles. RPBE has no dispersion term, so can put a state that dispersion binds, as it does a large adsorbed molecule, far too high.", "search": "Paths were searched with the potential PET-MAD (PET-MAD-S 1.6, learned from r²SCAN without spin), with D3(BJ) added. From 2 choices of reacting atoms it relaxed 208 poses with the bonds half made, tried to climb from 26 of them to saddles, and drove the bonds from 20 other starts, and found 13 paths, repeats included. Some of those tries were on this slab with its other bare atoms of group IV capped by H, since the potential can let them catch the fragments. A saddle from there was only a first guess on the bare slab. 4 of the lowest paths were then tried in DFT. The record gives one that runs downhill from the gas if there is one, and otherwise the lowest, preferring those without side reactions. Each saddle has a negative curvature in DFT, and was followed down on both sides. A lower path, or another reaction altogether, may exist. Any barrier between the gas and the path's start wasn't searched for in DFT.", "zero_point_terms": "They are harmonic, from the vibrations of 11 atoms at and around the reacting bonds, with all the others held. Each is for r²SCAN+rVV10's own states, and needn't suit a method whose value is between others.", "warnings": "The optimiser's points go through the program's interface for dynamics, which can warn of a trajectory's energy whenever the search jumps to an unrelated structure. A real change of electronic state at a given structure shows against its single point, and is then listed as a doubt."}, "known_errors": ["This sort of step missed our check against measurements. Against 3 measured activation energies of hydrides' and HCl's sticking on Si(001) and Ge(001), with zero-point terms added and the lowest of our mechanisms for each, r²SCAN+rVV10 was off by 0.33 eV on average (98% of their mean size), and too low in each. On the same structures the error was 0.26 eV (77%) in HSE06-D3(BJ), 0.21 eV (62%) in rev-vdW-DF2, 0.19 eV (57%) in RPBE. An apparent activation energy of sticking is only a rough measure of the saddle's energy from the gas.", "In 94 random steps of this kind, a second search with two to four times the tries found a path more than 0.1 eV lower, or one with no barrier, in 6, where barriers averaged 1.0 eV. Six slower ones hadn't ended, and neither search can find a mechanism that wasn't among its routes.", "On our structures, mostly of non-metals, VASP's single points repeated 133 of r²SCAN+rVV10's barriers to 0.008 eV on average (1% of their mean size), and 159 reaction energies to 0.012 eV (1%). A finer k-mesh moved such values by under 0.01 eV on average (under 1%), and by 0.17 eV at most.", "Energies are electronic ones, extrapolated to no smearing, with no zero-point, thermal or entropy terms and no spin–orbit coupling. They hold for this slab and coverage, and the slab's size wasn't varied for this case."], "doubts": ["Some of these results are doubtful; see the notes after them."], "reacting_bonds": {"site_and_mechanism": "SiHCl₂ goes to a surface Si atom and H to the other", "bonds_to_form": ["Si145–Si11", "H148–Si12"], "bonds_to_break": ["Si145–H148"]}, "outcome": "One saddle was found on the path.", "values": [{"quantity": "barrier", "definition": "The energy of the saddle less that of the path's start.", "eV": {"r²SCAN+rVV10": 0.17, "HSE06-D3(BJ)": 0.15, "rev-vdW-DF2": 0.22, "RPBE": 0.27}, "agreement": "The slab's 3 methods with dispersion span 0.07 eV, or 41% of r²SCAN+rVV10's value.", "zero_point_term_to_add_eV": {"r²SCAN+rVV10": -0.01}}, {"quantity": "saddle's energy from the gas", "definition": "The energy of the saddle less that of the reactants apart. It's negative where the saddle lies below the gas's level.", "eV": {"r²SCAN+rVV10": -0.22, "HSE06-D3(BJ)": -0.37, "rev-vdW-DF2": -0.13, "RPBE": 0.4}, "agreement": "The slab's 3 methods with dispersion agree on the sign, and span 0.24 eV, or 109% of r²SCAN+rVV10's value. RPBE, without dispersion, has the opposite sign to r²SCAN+rVV10.", "zero_point_term_to_add_eV": {"r²SCAN+rVV10": -0.01}}, {"quantity": "reverse barrier", "definition": "The energy of the saddle less that of the path's end.", "eV": {"r²SCAN+rVV10": 2.21, "HSE06-D3(BJ)": 2.2, "rev-vdW-DF2": 2.1, "RPBE": 2.08}, "agreement": "The slab's 3 methods with dispersion span 0.11 eV, or 5% of r²SCAN+rVV10's value.", "zero_point_term_to_add_eV": {"r²SCAN+rVV10": -0.03}}, {"quantity": "largest rise", "definition": "Each method's own largest rise from one state to a later one, between the reactants and the products, among the states that it calculated. In r²SCAN+rVV10 it's from the path's start to the saddle.", "eV": {"r²SCAN+rVV10": 0.17, "HSE06-D3(BJ)": 0.15, "rev-vdW-DF2": 0.22, "RPBE": 0.4}, "agreement": "The slab's 3 methods with dispersion span 0.07 eV, or 41% of r²SCAN+rVV10's value.", "zero_point_term_to_add_eV": {"r²SCAN+rVV10": -0.01}}, {"quantity": "adsorption energy", "definition": "The energy of the path's start less that of the reactants apart. It's negative where the gas binds, before it reacts. Only places near the reacting sites were searched.", "eV": {"r²SCAN+rVV10": -0.39, "HSE06-D3(BJ)": -0.52, "rev-vdW-DF2": -0.35, "RPBE": 0.13}, "agreement": "The slab's 3 methods with dispersion agree on the sign, and span 0.17 eV, or 44% of r²SCAN+rVV10's value. RPBE, without dispersion, has the opposite sign to r²SCAN+rVV10.", "zero_point_term_to_add_eV": {"r²SCAN+rVV10": 0.0}}, {"quantity": "reaction energy", "definition": "The energy of the path's end less that of the reactants apart. It's negative where the step releases energy. The product is the minimum in which this path ends, and may not be the lowest.", "eV": {"r²SCAN+rVV10": -2.43, "HSE06-D3(BJ)": -2.57, "rev-vdW-DF2": -2.22, "RPBE": -1.68}, "agreement": "The slab's 3 methods with dispersion agree on the sign, and span 0.35 eV, or 14% of r²SCAN+rVV10's value. RPBE, without dispersion, has the same sign as r²SCAN+rVV10.", "zero_point_term_to_add_eV": {"r²SCAN+rVV10": 0.02}}, {"quantity": "reaction energy to the lowest product found", "definition": "The same equation's energy, to the lowest product of a separate search over sites and conformers, which a learned potential proposed and DFT relaxed. No path to that product was calculated. This case's series take this value. Its route or site, before it relaxed: SiHCl₂ goes to a surface Si atom and H to the other. In it Si11 is bonded to Si145, Si27, Si23 and Si12; Si12 is bonded to H148, Si24, Si28 and Si11; Si145 is bonded to H149, Cl146, Cl147 and Si11; H148 is bonded to Si12.", "eV": {"r²SCAN+rVV10": -2.53, "HSE06-D3(BJ)": -2.69, "rev-vdW-DF2": -2.33, "RPBE": -1.67}, "agreement": "The slab's 3 methods with dispersion agree on the sign, and span 0.36 eV, or 14% of r²SCAN+rVV10's value. RPBE, without dispersion, has the same sign as r²SCAN+rVV10."}], "rate_constants": {"about": "log₁₀ of rates in s⁻¹ over one saddle at one site, by harmonic transition-state theory. Each takes its method's energies, and r²SCAN+rVV10's quantum vibrations of the atoms that the zero-point terms cover, with those under 50 cm⁻¹ raised to that. The spread is that of the methods with dispersion. It isn't the whole error, since tunnelling, other paths, anharmonic motion and the other atoms' entropy are left out. None is given where a barrier is too low for the theory, or from a molecule that the method binds by under 3kT. They haven't been checked against measurements, and aren't rates of growth or etching.", "tables": [{"of": "From the gas over the saddle. It's for a free site and an ideal gas at 1 Torr, and holds while adsorbed molecules mostly desorb again. None is given where they would mostly fill the site.", "rates": [{"celsius": 400, "log10_per_second": {"r²SCAN+rVV10": 2.3, "HSE06-D3(BJ)": 3.5, "rev-vdW-DF2": 1.7, "RPBE": -2.3}, "spread_in_decades": 1.8}, {"celsius": 600, "log10_per_second": {"r²SCAN+rVV10": 2.2, "HSE06-D3(BJ)": 3.0, "rev-vdW-DF2": 1.6, "RPBE": -1.4}, "spread_in_decades": 1.4}, {"celsius": 800, "log10_per_second": {"r²SCAN+rVV10": 2.1, "HSE06-D3(BJ)": 2.8, "rev-vdW-DF2": 1.6, "RPBE": -0.8}, "spread_in_decades": 1.2}, {"celsius": 1000, "log10_per_second": {"r²SCAN+rVV10": 2.0, "HSE06-D3(BJ)": 2.6, "rev-vdW-DF2": 1.7, "RPBE": -0.4}, "spread_in_decades": 0.9}]}, {"of": "From the path's start over the saddle. The molecule can desorb instead, so this doesn't rank gases by how readily they react.", "rates": [{"celsius": 400, "log10_per_second": {"r²SCAN+rVV10": 10.8, "HSE06-D3(BJ)": 11.0, "rev-vdW-DF2": 10.4, "RPBE": null}, "spread_in_decades": 0.6}, {"celsius": 600, "log10_per_second": {"r²SCAN+rVV10": 11.1, "HSE06-D3(BJ)": 11.2, "rev-vdW-DF2": 10.8, "RPBE": null}, "spread_in_decades": 0.4}, {"celsius": 800, "log10_per_second": {"r²SCAN+rVV10": 11.3, "HSE06-D3(BJ)": 11.4, "rev-vdW-DF2": 11.0, "RPBE": null}, "spread_in_decades": 0.4}, {"celsius": 1000, "log10_per_second": {"r²SCAN+rVV10": 11.4, "HSE06-D3(BJ)": 11.5, "rev-vdW-DF2": 11.2, "RPBE": null}, "spread_in_decades": 0.3}]}, {"of": "Backwards from the path's end over the saddle.", "rates": [{"celsius": 400, "log10_per_second": {"r²SCAN+rVV10": -3.5, "HSE06-D3(BJ)": -3.4, "rev-vdW-DF2": -2.6, "RPBE": -2.6}, "spread_in_decades": 0.9}, {"celsius": 600, "log10_per_second": {"r²SCAN+rVV10": 0.3, "HSE06-D3(BJ)": 0.3, "rev-vdW-DF2": 0.9, "RPBE": 1.0}, "spread_in_decades": 0.6}, {"celsius": 800, "log10_per_second": {"r²SCAN+rVV10": 2.6, "HSE06-D3(BJ)": 2.7, "rev-vdW-DF2": 3.2, "RPBE": 3.2}, "spread_in_decades": 0.6}, {"celsius": 1000, "log10_per_second": {"r²SCAN+rVV10": 4.2, "HSE06-D3(BJ)": 4.3, "rev-vdW-DF2": 4.7, "RPBE": 4.8}, "spread_in_decades": 0.5}]}]}, "notes": ["HSE06-D3(BJ)'s values are less sure, since the program warned of the surface before the step, the path's start, the saddle and the path's end (dispersion reference change)."], "states": {"about": "All of these are r²SCAN+rVV10's, unless a key names another method. An atom's number is its place in the cell, and a bonded neighbour is any atom within about 1.3 times the sum of the covalent radii, which at a saddle can be a mere contact. Energies count from the surface before the step, with any arriving gas far away. An imaginary wavenumber is from DFT's curvature along a direction that the optimiser's model gave, so its size is a lower limit. Stiff vibrations are the harmonic ones above 1300 cm⁻¹, of the atoms around the reacting bonds alone. Bader's charges are left out where their basins were doubtful, and on a slab with covalent bonds between like atoms, where their signs can mislead. Löwdin's are on another scale, and are too positive by the electrons that their orbitals miss, as their mean shows. Atoms' moments are Hirshfeld's. A slab's gap and edges are those of the whole thin slab at its k-points, surface states and underside included, so they aren't the material's own. Those points omit Γ, so they can overstate even the slab's gap, and serve only to compare states. Where a molecule has no bound empty level, its LUMO is a state of its box. The dipole is the whole cell's, and is positive where its positive end is on top.", "in_order": [{"state": "the surface before the step", "is": "a minimum", "bonded_neighbours_Å": {"Si11": "Si12 2.31, Si27 2.38, Si23 2.39", "Si12": "Si11 2.31, Si24 2.33, Si28 2.33"}, "loewdin_charges_e": {"Si11": -0.13, "Si12": 0.23, "mean of all atoms": 0.04}, "moments_muB": {"cell": 1.0, "Si8": 0.56}, "gap_eV": {"r²SCAN+rVV10": 0.6, "HSE06-D3(BJ)": 0.95}, "band_edges_from_the_vacuum_eV": {"r²SCAN+rVV10": {"highest_filled": -5.32, "lowest_empty": -4.72}, "HSE06-D3(BJ)": {"highest_filled": -5.47, "lowest_empty": -4.52}}, "dipole_e_Å": -0.33}, {"state": "the arriving gas", "is": "a molecule of SiH₂Cl₂", "lengths_Å": {"Si145–H148": 1.47}, "stiff_vibrations_per_cm": [2268, 2280], "bonded_neighbours_Å": {"Si145": "H148 1.47, H149 1.47, Cl146 2.04, Cl147 2.04", "H148": "Si145 1.47"}, "loewdin_charges_e": {"Si145": 0.97, "H148": -0.08, "mean of all atoms": 0.07}, "homo_lumo_gap_eV": {"r²SCAN+rVV10": 7.38, "HSE06-D3(BJ)": 8.03}}, {"state": "the path's start", "is": "a minimum", "energy_eV": -0.39, "lengths_Å": {"Si145–Si11": 3.75, "H148–Si12": 1.87, "Si145–H148": 1.53}, "stiff_vibrations_per_cm": [1884, 2303], "bonded_neighbours_Å": {"Si11": "Si12 2.36, Si27 2.39, Si23 2.40", "Si12": "H148 1.87, Si24 2.34, Si28 2.34, Si11 2.36", "Si145": "H149 1.47, H148 1.53, Cl146 2.02, Cl147 2.03", "H148": "Si145 1.53, Si12 1.87"}, "loewdin_charges_e": {"Si11": -0.19, "Si12": 0.23, "Si145": 0.99, "H148": -0.11, "mean of all atoms": 0.04}, "moments_muB": {"cell": 1.0, "Si8": 0.56}, "gap_eV": {"r²SCAN+rVV10": 0.61, "HSE06-D3(BJ)": 0.98}, "dipole_e_Å": -0.11}, {"state": "the saddle", "is": "a saddle", "energy_eV": -0.22, "lengths_Å": {"Si145–Si11": 2.89, "H148–Si12": 1.66, "Si145–H148": 1.62}, "angles_deg": {"H148–Si145–Si11": 81, "Si145–H148–Si12": 116}, "imaginary_wavenumber_per_cm": 93, "stiff_vibrations_per_cm": [1308, 1595, 2271], "bonded_neighbours_Å": {"Si11": "Si12 2.37, Si27 2.38, Si23 2.38, Si145 2.89", "Si12": "H148 1.66, Si24 2.35, Si28 2.35, Si11 2.37, Si145 2.78", "Si145": "H149 1.47, H148 1.62, Cl146 2.03, Cl147 2.08, Si12 2.78, Si11 2.89", "H148": "Si145 1.62, Si12 1.66"}, "loewdin_charges_e": {"Si11": -0.19, "Si12": 0.24, "Si145": 0.95, "H148": -0.06, "mean of all atoms": 0.04}, "moments_muB": {"cell": 1.0, "Si8": 0.57}, "gap_eV": {"r²SCAN+rVV10": 0.63, "HSE06-D3(BJ)": 1.01}, "dipole_e_Å": -0.33}, {"state": "the path's end", "is": "a minimum", "energy_eV": -2.43, "lengths_Å": {"Si145–Si11": 2.33, "H148–Si12": 1.49, "Si145–H148": 3.9}, "stiff_vibrations_per_cm": [2168, 2207], "bonded_neighbours_Å": {"Si11": "Si145 2.33, Si27 2.36, Si23 2.37, Si12 2.41", "Si12": "H148 1.49, Si24 2.36, Si28 2.36, Si11 2.41", "Si145": "H149 1.48, Cl146 2.05, Cl147 2.06, Si11 2.33", "H148": "Si12 1.49"}, "loewdin_charges_e": {"Si11": -0.02, "Si12": 0.17, "Si145": 0.81, "H148": -0.03, "mean of all atoms": 0.04}, "moments_muB": {"cell": 1.0, "Si8": 0.58}, "gap_eV": {"r²SCAN+rVV10": 0.63, "HSE06-D3(BJ)": 1.0}, "dipole_e_Å": -0.41}]}, "structures": {"about": "Positions in Å of the reacting groups and the atoms that hold them, with the vacuum along +z. The slab is periodic in its plane, so two bonded atoms may be printed a cell apart. The minima and saddles are r²SCAN+rVV10's.", "the path's start": "Si11 8.25 7.65 15.26; Si12 10.53 7.72 14.61; Si23 7.84 5.80 13.79; Si24 11.41 5.74 13.75; Si27 7.79 9.48 13.80; Si28 11.40 9.72 13.77; Si145 11.09 7.87 17.70; Cl146 10.54 5.98 18.20; Cl147 12.80 8.41 18.65; H148 11.48 7.82 16.22; H149 10.02 8.84 17.92", "the saddle": "Si11 8.28 7.64 15.16; Si12 10.60 7.71 14.66; Si23 7.83 5.76 13.78; Si24 11.41 5.72 13.75; Si27 7.78 9.52 13.79; Si28 11.40 9.73 13.77; Si145 10.09 7.95 17.39; Cl146 9.45 6.15 18.08; Cl147 11.68 8.43 18.64; H148 11.18 7.73 16.22; H149 9.26 9.16 17.48", "the path's end": "Si11 8.42 7.66 14.94; Si12 10.83 7.71 14.99; Si23 7.82 5.71 13.74; Si24 11.41 5.78 13.77; Si27 7.79 9.58 13.72; Si28 11.40 9.67 13.80; Si145 7.48 7.85 17.06; Cl146 8.35 6.52 18.36; Cl147 7.79 9.77 17.75; H148 11.32 7.68 16.40; H149 6.02 7.62 17.10"}, "notes_on_the_results": {"doubts": ["The program warned of the lowest product in HSE06-D3(BJ) (dispersion reference change)."]}, "run_times": ["relaxations with the learned potential PET-MAD and D3(BJ) (144 atoms): 76 s on 8 vCPUs (Intel Xeon).", "r²SCAN+rVV10 relaxation in our DFT code, with the learned potential PET-MAD choosing the steps, 12 runs (144 to 149 atoms): 221 to 982 s each on 16 vCPUs (AMD EPYC, Intel Xeon).", "r²SCAN+rVV10 single point in our DFT code, with a search for lower electronic states, 15 runs (144 to 149 atoms): 158 to 660 s each on 16 vCPUs (AMD EPYC, AMD EPYC 9755, Intel Xeon, Intel Xeon 6975P-C).", "search for the step's paths with the learned potential PET-MAD and D3(BJ), 2 runs (149 to 162 atoms): 2,851 to 3,262 s each on 16 vCPUs (Intel Xeon).", "r²SCAN+rVV10 relaxation of a molecule in our DFT code, with the learned potential PET-MAD choosing the steps (5 atoms): 17 s on 8 vCPUs (AMD EPYC).", "r²SCAN+rVV10 single point of a molecule in our DFT code, with a search for lower electronic states (5 atoms): 21 s on 8 vCPUs (AMD EPYC).", "r²SCAN+rVV10 search for saddles and their ends in our DFT code, with the learned potential PET-MAD choosing the steps (149 atoms): 3,856 s on 16 vCPUs (AMD EPYC).", "search for the lowest product with the learned potential PET-MAD and D3(BJ) (149 atoms): 319 s on 16 vCPUs (Intel Xeon).", "rev-vdW-DF2 single point in our DFT code, with a search for lower electronic states, 2 runs (144 to 149 atoms): 174 to 231 s each on 16 vCPUs (AMD EPYC, AMD EPYC 9755).", "RPBE single point in our DFT code, with a search for lower electronic states, 2 runs (144 to 149 atoms): 87 to 226 s each on 16 vCPUs (AMD EPYC, AMD EPYC 9755).", "HSE06-D3(BJ) single point in our DFT code, with a search for lower electronic states (149 atoms): 21 s on one H100.", "rev-vdW-DF2 single point of a molecule in our DFT code, with a search for lower electronic states (5 atoms): 11 s on 8 vCPUs (AMD EPYC).", "RPBE single point of a molecule in our DFT code, with a search for lower electronic states (5 atoms): 7 s on 8 vCPUs (AMD EPYC).", "HSE06-D3(BJ) single point of a molecule in our DFT code, with a search for lower electronic states (5 atoms): 16 s on 8 vCPUs (AMD EPYC).", "HSE06-D3(BJ) single point in our DFT code, with a search for lower electronic states (144 atoms): 24 s on one H200.", "rev-vdW-DF2 single points on 3 structures in our DFT code, with a search for lower electronic states (149 atoms): 459 s on 16 vCPUs (AMD EPYC).", "RPBE single points on 3 structures in our DFT code, with a search for lower electronic states (149 atoms): 377 s on 16 vCPUs (AMD EPYC).", "HSE06-D3(BJ) single points on 3 structures in our DFT code, with a search for lower electronic states (149 atoms): 74 s on one H200.", "r²SCAN+rVV10 force constants by finite differences in our DFT code, 4 runs (144 to 149 atoms): 1,019 to 2,341 s each on 16 vCPUs (AMD EPYC, Intel Xeon).", "r²SCAN+rVV10 force constants by finite differences in our DFT code (5 atoms): 58 s on 8 vCPUs (AMD EPYC)."]}